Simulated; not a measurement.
{"formula": "Pd2Ge", "space_group": "P-62m", "property": "lattice thermal conductivity", "of": {"temperature_K": 300}, "method": {"name": "the phonons' Boltzmann equation with three-phonon, four-phonon and isotope scattering but none by electrons, and wave-like tunnelling between branches, on forces from r²SCAN", "program": "The DFT code, phono3py 4.13 and FourPhonon 1.3, with our own scripts for the force constants", "known_error": "In our test on six metals, against the lattice's part in published calculations that have the electrons' scattering, three came within 15% and three were about 2 to 4 times too high, and four carbides and nitrides that we checked for their high values were 4 to 9 times too high."}, "notes": ["The conductivity is a mean over directions, for the perfect lattice as it is at 0 K, whether or not that survives to this temperature.", "The force constants were fitted to the forces in 100 randomly displaced supercells, without the long-range forces of Born charges, which need a gap.", "In r²SCAN the crystal has no gap, or one of under 0.1 eV. Heat that electrons carry, which is most of a good metal's, is left out, and so is their scattering of phonons. In our test, InAs, InSb and black phosphorus, whose calculated gaps are under 0.1 eV, came within 13% of their measured conductivities. Cu, TiC and θ-TaN came within 15% of the lattice's part in published calculations that have that scattering, but W was 4 times as high. Al was about 2 to 3.5 times as high as published even without it.", "The strongest bonds set the cubic forces' share, which says little of a loosely held atom.", "The carriers' medians are weighted by the heat that each mode carries, and that of the free path needn't be the product of the other two. These medians follow whichever modes still carry the heat, so more scattering can raise them.", "Branches are counted from the lowest at each wavevector.", "The phonons' mesh has 1,215 wavevectors, and a listed mode's share of the heat is that of all its equivalent wavevectors together. The modes nearest Γ also stand for the longer waves that the mesh misses, so their shares, and those of the lowest frequencies, depend on the mesh. The four-phonon rates are sampled at random, so the lifetime and share of a mode that is scattered mostly that way can be far off.", "Tunnelling between branches is in the conductivity, and is left out of the shares of the heat and of the medians. Tunnelling isn't calculated again for any figure in grains, with one isotope or without four-phonon scattering.", "The grains' walls are taken to scatter every phonon.", "The heat capacity and the diffusivity too are the vibrations' alone.", "The supercells' electrons are smeared by 0.2 eV, which weakens any anomaly that comes from the Fermi surface.", "Wavevectors q are in the reciprocal axes of the conventional cell."], "caution": "Some of these results are doubtful; see the notes after them.", "structure": {"cell": {"a": 6.66, "c": 3.526}, "sites": [["Pd", "3f", 0.3935, 0, 0], ["Pd", "3g", 0.7333, 0, 0.5], ["Ge", "1a", 0, 0, 0], ["Ge", "2d", "1/3", "2/3", 0.5]], "relaxed_in": "r²SCAN", "starting_structure": "a calculated one from the Materials Project"}, "values": {"conductivity_W_per_m_K": 1.1, "conductivity_by_axis_W_per_m_K": {"a": 1.0, "b": 1.0, "c": 1.4}, "isotopically_pure_conductivity_W_per_m_K": 1.1, "conductivity_in_100_nm_grains_W_per_m_K": 1.0, "lattice_thermal_diffusivity_mm2_per_s": 0.43, "isochoric_heat_capacity_MJ_per_m3_K": 2.63, "heat_carriers": {"median_free_path_nm": 7.3, "median_speed_km_per_s": 2.0, "median_lifetime_ps": 2.6, "percent_of_heat_capacity_that_carries_half_the_heat": 0.85}, "frequency_below_which_heat_is_carried_cm-1": {"50%": 43, "90%": 144}, "percent_of_heat_by_frequency_cm-1": {"0 to 20": 12, "20 to 40": 35, "40 to 60": 16, "60 to 80": 7, "80 to 100": 8, "100 to 120": 6, "120 to 140": 4, "140 to 160": 5, "160 to 180": 3, "over 180": 3}, "percent_of_heat_by_branch": {"1": 26, "2": 19, "3": 18, "4": 6, "5": 1, "6": 3, "7 to 27": 27}, "modes_that_carry_the_most_heat": [{"branch": 3, "at": "q = (1/9, 0, 0)", "equivalent_wavevectors": 6, "frequency_cm-1": 29, "speed_km_per_s": 4.4, "lifetime_ps": 11, "percent_of_heat": 6.6}, {"branch": 3, "at": "q = (1/9, 0, 1/15)", "equivalent_wavevectors": 12, "frequency_cm-1": 43, "speed_km_per_s": 4.5, "lifetime_ps": 3.8, "percent_of_heat": 4.4}, {"branch": 2, "at": "q = (1/9, 0, 0)", "equivalent_wavevectors": 6, "frequency_cm-1": 17, "speed_km_per_s": 2.7, "lifetime_ps": 16, "percent_of_heat": 3.7}, {"branch": 3, "at": "q = (0, 0, 1/15)", "equivalent_wavevectors": 2, "frequency_cm-1": 25, "speed_km_per_s": 4.0, "lifetime_ps": 19, "percent_of_heat": 3.5}, {"branch": 1, "at": "q = (1/9, 0, 1/15)", "equivalent_wavevectors": 12, "frequency_cm-1": 13, "speed_km_per_s": 1.5, "lifetime_ps": 25, "percent_of_heat": 3.2}, {"branch": 2, "at": "q = (1/9, 0, 1/15)", "equivalent_wavevectors": 12, "frequency_cm-1": 21, "speed_km_per_s": 2.4, "lifetime_ps": 9.3, "percent_of_heat": 2.9}, {"branch": 1, "at": "q = (1/9, 1/9, 1/15)", "equivalent_wavevectors": 12, "frequency_cm-1": 24, "speed_km_per_s": 2.7, "lifetime_ps": 7.5, "percent_of_heat": 2.6}, {"branch": 1, "at": "q = (1/9, 0, 0)", "equivalent_wavevectors": 6, "frequency_cm-1": 12, "speed_km_per_s": 1.9, "lifetime_ps": 21, "percent_of_heat": 2.5}], "heat_capacity_weighted_anharmonic_linewidth_percent_of_frequency": 7.0, "cubic_forces_at_classical_thermal_displacements_percent_of_harmonic": 23, "four_phonon_percent_of_heat_carrying_phonons_scattering": 18, "tunnelling_percent_of_conductivity": 27}, "ground_state": {"method": "r²SCAN", "program": "dft", "energy_above_hull_meV_per_atom": 0, "magnetic_order": "none"}, "notes_on_the_results": {"notes": ["The conductivity would be 18% higher without four-phonon scattering, and unchanged in the relaxation-time approximation.", "Our own correction for the longest sound waves, which phono3py's mesh samples poorly, gives 9% of the conductivity.", "At 300 K its phonons are strongly damped. Heat then also shifts their frequencies, which is left out, and can change the value by a third or more.", "A separate calculation of its harmonic spectrum, by frozen waves, found no imaginary mode at its own wavevectors.", "The remaining notes are on the crystal's structure and ground state.", "Learned potentials relaxed some other structures of this formula and put them higher, and DFT didn't calculate them, so one may still be lower."]}, "run_times": {"this_property": ["Drawing of randomly displaced supercells: 1 s on 4 vCPUs (AMD EPYC).", "r²SCAN single point, 104 runs: from 23 s (27 atoms, 48 k-points) to 8.0 min (45 atoms, 72 k-points) on 16 vCPUs, summing to 1.8 h.", "phono3py and FourPhonon, phonon Boltzmann transport with three-phonon scattering and randomly sampled four-phonon processes, after a fit of force constants to given forces (9 atoms, 1,215 three-phonon q-points): 3.7 min on 16 vCPUs (AMD EPYC).", "Together these used 31 vCPU-hours."]}}